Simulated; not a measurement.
{"formula": "PbO", "space_group": "Pbcm", "property": "point defect", "of": {"defect": "Li on Pb's site"}, "method": {"name": "HSE06 supercell at one k-point, with the atoms held where r²SCAN+rVV10 left them after a search in PBEsol, and corrected for its size", "program": "VASP 6.6.1, with our DFT code for the band gap and the permittivities, and pydefect 0.10.1 for the correction", "known_error": "Only two deep acceptors' levels were checked, which were 0.06 and 0.13 eV deeper than measured; it binds localised holes less deeply than our study in r²SCAN, by up to 2 eV in the widest gaps."}, "notes": ["Charges from +3 to −1 were calculated, in a supercell of 64 atoms whose images lie 11.1 Å apart. There, at one mean-value k-point, away from Γ, VASP relaxed 17 defect structures with PBEsol, and then, with r²SCAN+rVV10, the best at each charge that the defect held. A relaxation stops, often at its first step in the second functional, once it is predicted to gain under 4 meV more in the first or 8 meV in the second, and that gain is counted. One that runs out of steps may have up to 50 meV left. The size correction (after Kumagai and Oba) uses a static permittivity of 9 to over 200 by axis.", "This Li has no valence electron left to give once the defect's charge is −1, so at +1 the further holes are on the host's atoms. Only the nearest neighbours are listed, so longer bonds may be left out.", "The remaining notes are on the crystal's structure and ground state.", "The crystal's relaxation began in space group Pca2_1 with 8 atoms in the primitive cell, and ended within 0.03 Å of the higher symmetry of space group Pbcm.", "The gap in r²SCAN+rVV10 is typically 20 to 30% too narrow, by our tests.", "With spin–orbit coupling a gap in r²SCAN+rVV10 is usually too narrow, so it needn't be nearer the real one than the gap without."], "caution": "Some of these results are doubtful; see the notes after them.", "values": {"host_band_gap_eV": 2.96, "stable_charges": [1, 0, -1], "further_charges_may_be_stable": true, "transition_levels": [{"charges": "+1/0", "above_valence_band_eV": 0.19, "below_conduction_band_eV": 2.76}, {"charges": "0/-1", "above_valence_band_eV": 0.36, "below_conduction_band_eV": 2.6}]}, "structure": {"cell": {"a": 5.93, "b": 5.508, "c": 4.706}, "sites": [["Pb", "4d", 0.2298, 0.0109, 0.25], ["O", "4d", 0.1329, 0.407, 0.25]], "relaxed_in": "r²SCAN+rVV10", "starting_structure": "a calculated one from the Materials Project"}, "ground_state": {"method": "r²SCAN+rVV10", "program": "our DFT code", "energy_above_hull_meV_per_atom": 0, "magnetic_order": "none"}, "notes_on_the_results": {"notes": ["VASP then ran HSE06 on four of the defect's structures and on the perfect cell, with the atoms held. Those are the states that were stable in r²SCAN or might become so, and the hybrid hasn't tested any other charge. The valence-band top is the perfect cell's highest level, moved by r²SCAN's step from its k-point to the true top, and the gap of 3.0 eV is HSE06's by our DFT code. These values leave out spin–orbit coupling, which narrows the ground state's gap by 0.12 eV.", "As the Fermi level rises through the gap, the defect's charge goes from +1 to 0, then −1. (+1/0) lies 0.19 eV above the valence-band top and 2.76 eV below the conduction-band bottom. (0/−1) lies 0.36 eV above the valence-band top and 2.60 eV below the conduction-band bottom.", "Counting from the valence-band top, the study from r²SCAN+rVV10's energies, in the same gap, has (0/−1) at 0.48 eV. That study's energy at a charge of 0 isn't plain r²SCAN's, whose self-interaction tends to spread a carrier. The trapped hole's energy is taken from its orbital, as calculated in the same structure without that carrier.", "At a charge of −1, it has 4 O at 1.91 to 2.29 Å, where Pb had 4 O at 2.23 to 2.46 Å, and lies 0.7 Å off the site. At a charge of 0, with one unpaired electron and 71% of the atoms' spin on two O and one Pb, it has 3 O at 1.89 to 2.03 Å, where Pb had 4 O at 2.23 to 2.46 Å (of which 1 O is now 2.68 Å away), and lies 0.7 Å off the site. At a charge of +1, it has 4 O at 1.86 to 2.37 Å, where Pb had 4 O at 2.23 to 2.46 Å, and lies 0.3 Å off the site, and one O atom has moved 1.2 Å off its site, and two O have formed a bond of 1.51 Å.", "With self-interaction taken out, the study in r²SCAN traps a hole 0.48 eV from the valence-band top, at a charge of 0. Methods can differ by half an eV or more on such a carrier, even on one structure.", "No starting structure put a second hole into the first one's distortion, so a state with two may lie lower than any here, which would deepen its level or add one.", "The charge 0 is stable by only 0.08 eV, which is within this method's error, so it may not be stable at all. In the study in r²SCAN, the last hole at a charge of +1 is bound hardly more deeply, if at all, than one that traps itself in the perfect crystal, which gains perhaps 0.27 eV with its self-interaction avoided. So it may belong or pass to the host, and that charge may not be stable. In such a compound of Pb, HSE06's gap may be too wide as well as too narrow, and the levels' depths err with it."]}, "run_times": {"this_property": ["Our DFT code, r²SCAN single point, 2 runs (8 atoms): 5 s (72 k-points) and 8 s (240 k-points) on 4 vCPUs (AMD EPYC 9R45).", "Our DFT code, r²SCAN single point with band energies, 4 runs (8 atoms): from 6 s (72 k-points, bands at 15 k-points) to 11 s (72 k-points, bands at 91 k-points) on 4 vCPUs, summing to 37 s.", "Our DFT code, r²SCAN single point with band energies (8 atoms, 72 k-points, bands at 49 k-points): 4 s on 16 vCPUs (AMD EPYC).", "Our DFT code, HSE06 single point with band energies (8 atoms, 64 k-points, bands at 5 k-points): 53 s on 16 vCPUs (AMD EPYC).", "Our DFT code, r²SCAN DFPT Γ-point phonons, permittivity and Born charges with their ground state (8 atoms, 96 k-points, further k-points of its own for the field's response): 1.8 min on 4 vCPUs (Intel Xeon Platinum 8375C).", "Our DFT code, r²SCAN DFPT Γ-point phonons with their ground state (8 atoms, 384 k-points): 72 s on 4 vCPUs (AMD EPYC 9R45).", "pydefect, finite-size charge corrections, 25 runs: 2 to 4 s each on 4 vCPUs, summing to 72 s.", "Its runs, timed or not, include those on the perfect crystal, and the semilocal search for the defect's structures."]}}